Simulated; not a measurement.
{"formula": "CaCu2F9", "space_group": "P321", "property": "surface energy and band edges", "of": {"face": "(0 1 -1 1)", "terminations": ["half a plane of F, with F at 0.28 Å and 3 F at 1.34 Å beneath it as cut", "half a plane of F, with F at 0.20 Å and F at 1.22 Å beneath it as cut"]}, "method": {"name": "r²SCAN on a slab, with HSE06 for the band edges that are marked so", "program": "dft", "known_error": "Magnets with a gap are untested, and on ten faces of other crystals ionisation energies were on average 0.8 eV too low in r²SCAN and 0.4 eV off in HSE06, and up to 1.7 and 1.1 too low."}, "notes": ["Those differ slightly, which adds to the error of any difference between the runs, and can by itself fail a check.", "The slab was started in the crystal's magnetic order, and no other was tried at the face.", "The band edges given are the crystal's own.", "The surface stress is rough: in our test on one face of a metal, it went from 0.8 to 1.9 N/m with the mesh and the thickness.", "The moments are sizes, for each element's outermost atoms, however deep those lie. Each is within a sphere whose radius is about 0.4 of its atom's shortest bond, so a change in that bond at the face changes the value by that alone.", "The cut leaves half of one plane on each side, and a face that ends in a whole plane can have very different values.", "The cut breaks 4.9 Ca–F (2.23 to 2.25 Å) and 2.4 Cu–F (1.87 to 1.95 Å) bonds per nm², for the two new faces together.", "The slab's two sides differ, so its energy and stress are their means, and any pair of numbers is in the order of the terminations.", "The slab's atoms weren't shaken in DFT, so any distortion that orders the orbitals at the face may have been missed. In our tests with a U on six faces whose ions have a choice of orbitals, shaking lowered two surface energies, by 12 and 23%.", "The slab is bare and stoichiometric. A learned potential (PET-OMat) chose its cut and starting positions, from which r²SCAN relaxed it, with its middle held. A reconstruction may have been missed.", "The remaining notes are on the crystal's structure and ground state.", "r²SCAN can choose the wrong magnetic order, or give one to a crystal that really has none."], "caution": "Some of these results are doubtful; see the notes after them.", "values": {"mean_surface_energy_J_per_m2": 0.34, "ionisation_energy_eV": [9.33, 9.23], "electron_affinity_eV": [9.06, 8.97], "ionisation_energy_hse06_eV": [9.35, 9.71], "electron_affinity_hse06_eV": [8.53, 8.89], "work_function_eV": [9.2, 9.11], "mean_tensile_surface_stress_averaged_over_directions_N_per_m": 0.5, "outer_atoms_move_out_from_slab_middle_A": [{"F": -0.35}, {"F": -0.31}], "moment_within_spheres_of_topmost_atoms_μB": [{"Cu": {"least": 0.54, "greatest": 1.09}}, {"Cu": {"least": 0.57, "greatest": 1.11}}], "their_moment_within_spheres_in_the_crystal_μB": [{"Cu": 0.86}, {"Cu": 0.86}]}, "structure": {"cell": {"a": 4.911, "c": 7.19}, "sites": [["Ca", "1a", 0, 0, 0], ["Cu", "2d", "1/3", "2/3", 0.3521], ["F", "3f", 0.6365, 0, 0.5], ["F", "6g", 0.0352, 0.365, 0.2032]], "relaxed_in": "r²SCAN", "starting_structure": "a calculated one, made by putting other elements into a structure from the Materials Project or the Crystallography Open Database and relaxing it with the learned potential PET-OMat", "slab": {"atoms": 120, "thickness_A": 18.4, "surface_cell": {"a": 8.76, "b": 9.73, "gamma": 73.4}}}, "ground_state": {"method": "r²SCAN", "program": "dft", "energy_above_hull_meV_per_atom": 77, "magnetic_order": "antiferromagnetic"}, "notes_on_the_results": {"notes": ["The work function lies outside the usual range, so it may be wrong.", "The electron affinity lies outside the usual range, so it may be wrong.", "The slab has no gap. That may be because its faces have states of their own or charge passes between them, but also because its d or f electrons have filled other orbitals than in the crystal, so all its values are doubtful.", "HSE06 was run on a mesh that is coarse for a slab with no gap, so its band edges are less sure.", "HSE06 changes the step in potential across the face by 1.0 eV, far more than usual, so its band edges are less sure.", "The surface stress isn't converged with thickness: a thinner slab gives 0.3 N/m.", "Another cut of this face gives 0.34 J/m², as the mean of its two sides.", "The remaining notes are on the crystal's structure and ground state.", "In its magnetic order, a distortion strains the crystal by up to 2.0% and shifts atoms by up to 0.06 Å, which is averaged out in the structure that is given.", "Without a U, the gap in r²SCAN of a compound with moments on an open d shell can be several times too narrow."]}, "run_times": {"this_property": ["The learned potential PET-OMat, first guess at the structure, which DFT may not use (24 atoms): 11 s on 4 vCPUs (AMD EPYC).", "The learned potential PET-OMat, screening and relaxations of candidate slabs, 4 runs: from 86 s (at most 96 atoms, 1 face) to 7.1 min (at most 200 atoms, 6 faces) on 16 vCPUs (Intel Xeon), summing to 18 min.", "r²SCAN relaxation in a fixed cell, 10 runs (spin-polarised, cell with vacuum): from 91 s (48 atoms, 15 k-points, 6 steps) to 33 min (120 atoms, 20 k-points, 11 steps) on 16 vCPUs, summing to 90 min.", "r²SCAN single point, 18 runs (spin-polarised): from 31 s (48 atoms, 8 k-points, cell with vacuum) to 28 min (120 atoms, 42 k-points, cell with vacuum) on 16 vCPUs, summing to 1.8 h.", "r²SCAN single point with band energies, 4 runs (spin-polarised): from 8 s (24 atoms, 45 k-points, bands at 1 k-point) to 40 min (120 atoms, 42 k-points, bands at 17 k-points, cell with vacuum) on 16 vCPUs, summing to 43 min.", "HSE06 single point with band energies, 2 runs (24 atoms, 45 k-points, bands at 3 k-points, spin-polarised): 1.9 to 2.4 min each on 16 vCPUs (Intel Xeon).", "PBEsol+U single point, 5 runs (24 atoms, 12 k-points, spin-polarised): 13 to 33 s each on 4 vCPUs (AMD EPYC), summing to 1.9 min.", "PBEsol+U search for the lowest filling of the orbitals (24 atoms, 12 k-points, spin-polarised, light settings): 81 s on 4 vCPUs (AMD EPYC).", "PBEsol+U single point (24 atoms, 12 k-points, spin-polarised): 19 s on 4 vCPUs (AMD EPYC).", "HSE06 single point with band energies (24 atoms, 45 k-points, bands at 7 k-points, spin-polarised): 3.3 min on 16 vCPUs (AMD EPYC).", "HSE06 single point (48 atoms, 8 k-points, spin-polarised, cell with vacuum): 3.6 min on 16 vCPUs (AMD EPYC).", "HSE06 single point, 2 runs (72 atoms, 9 k-points, spin-polarised, cell with vacuum): 16 to 36 min each on 32 vCPUs (Intel Xeon).", "Together these used 100 vCPU-hours.", "These runs were for 4 cuts of its faces together."]}}